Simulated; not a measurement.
{"formula": "ZrTi2Ga", "space_group": "P2/m", "property": "Bader charges", "method": {"name": "r²SCAN, with Bader's analysis of the density", "program": "our DFT code", "known_error": "In our tests on over 100 crystals, our DFT code's and VASP's mean charges of an element differed by 0.01 e in the median, and by about 0.3 e at most, in perchlorates, where our DFT code's match a calculation with all the electrons."}, "notes": ["Sites are numbered by element in the order of the structure's list, and are given only where an element's atoms differ by 0.05 e or more.", "A Bader charge is not an oxidation state: in a salt it's usually smaller, and in an alloy it also counts how the atoms share the space.", "Our own script averages the atoms' charges, and gives any maximum of the density on a bond between two like atoms of a non-metal or metalloid to those atoms.", "Electrons between the atoms, as in an electride, count as an atom's unless the density has a maximum there."], "values": {"mean_charges_e": {"Zr": 0.86, "Ti": 0.28, "Ga": -1.43}, "charges_of_unlike_sites_e": {"Ti1": 0.32, "Ti2": 0.25}, "mean_basin_volumes_Å3": {"Zr": 17.8, "Ti": 15.8, "Ga": 22.7}}, "structure": {"cell": {"a": 4.772, "b": 3.162, "c": 9.555, "beta": 93.05}, "sites": [["Zr", "2m", 0.2415, 0, 0.3906], ["Ti", "2m", 0.2866, 0, 0.8926], ["Ti", "2n", 0.1999, 0.5, 0.1232], ["Ga", "2n", 0.264, 0.5, 0.6612]], "relaxed_in": "r²SCAN", "starting_structure": "a calculated one from the Alexandria database"}, "ground_state": {"method": "r²SCAN", "program": "our DFT code", "energy_above_hull_meV_per_atom": 94, "magnetic_order": "none"}, "run_times": {"this_property": ["Our DFT code, r²SCAN single point with Bader charges (8 atoms, 616 k-points): 20 s on 16 vCPUs (Intel Xeon)."]}}